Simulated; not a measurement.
{"material": "amorphous Si₇₀C₁₇B₁₃ at 2.314 g/cm³", "nominal_atomic_percent": {"B": 13.0, "C": 17.0, "Si": 70.0}, "how_its_cells_were_made": "Learned potentials (NEPs) cooled 6 melts of about 100 atoms (starting temperature 2800 to 3400 K) at 6.2 to 25 K/ps, at the stated density. Of several coolings of each, the amorphous one of lowest energy was annealed by the learned potential PET-MAD. The amorphous ones were 4 from NEP89 and 2 from the NEP fitted to PBEsol. VASP, in r²SCAN+rVV10 without spin, then relaxed each glass's atoms at 0 K. Springs hindered gas molecules from forming while it was hot. The density is an input. So fast a quench leaves far more dangling bonds than a real film has, and the composition may really crystallise or unmix.", "cell": "Number 5 of 6. One cell's values scatter about the glass's.", "atoms_in_the_cell": {"B": 12, "C": 17, "Si": 69}, "structure": {"method": "A learned potential's quench, last relaxed in r²SCAN+rVV10 by our DFT code.", "cubic_cell_side_angstrom": 11.769, "positions_angstrom": {"B": [[2.33, 1.55, 1.82], [0.7, 8.91, 2.19], [11.28, 10.13, 9.39], [1.42, 2.29, 7.24], [1.76, 7.83, 10.31], [9.52, 6.44, 2.28], [2.75, 11.6, 10.43], [0.38, 11.08, 10.41], [10.61, 4.87, 2.36], [10.53, 2.82, 4.07], [1.71, 4.11, 11.69], [0.89, 1.06, 8.44]], "C": [[1.47, 4.92, 1.07], [0.62, 10.33, 2.38], [0.23, 2.47, 8.16], [2.03, 3.12, 6.12], [1.2, 0.5, 4.85], [1.03, 1.25, 1.01], [1.41, 5.24, 4.13], [2.8, 10.78, 0.1], [0.4, 7.12, 10.71], [0.95, 7.49, 2.06], [10.75, 3.76, 5.45], [2.5, 2.68, 2.92], [1.29, 0.41, 9.81], [1.94, 3.33, 10.52], [10.24, 5.75, 1.05], [11.1, 3.39, 2.63], [10.46, 6.03, 3.47]], "Si": [[0.87, 8.82, 5.34], [3.78, 0.22, 1.3], [3.72, 3.69, 9.87], [10.41, 2.74, 7.05], [3.29, 5.37, 4.5], [7.49, 5.04, 5.0], [0.42, 6.8, 3.77], [4.03, 7.55, 4.26], [9.79, 9.09, 4.95], [5.47, 8.55, 10.89], [6.55, 0.99, 10.5], [1.52, 0.07, 6.69], [9.78, 5.4, 5.13], [4.05, 3.87, 2.88], [0.18, 3.57, 9.67], [10.72, 8.47, 10.34], [6.41, 10.15, 2.83], [5.79, 6.42, 9.66], [4.21, 10.97, 3.38], [7.94, 9.69, 8.43], [1.75, 10.63, 3.96], [8.2, 2.46, 3.98], [11.11, 0.85, 4.53], [7.52, 0.44, 2.53], [10.68, 10.68, 3.3], [4.91, 1.86, 8.93], [4.12, 11.43, 8.97], [0.74, 4.45, 5.71], [3.16, 8.9, 11.63], [0.51, 6.25, 7.31], [5.91, 1.28, 0.98], [8.54, 3.4, 8.25], [7.36, 3.07, 6.18], [9.14, 9.83, 11.77], [5.24, 2.4, 6.63], [7.08, 8.83, 0.88], [7.52, 6.83, 2.12], [3.39, 5.46, 1.23], [8.18, 5.6, 9.43], [2.44, 1.89, 4.67], [10.25, 7.3, 6.55], [6.11, 10.49, 9.7], [4.39, 0.66, 5.26], [1.0, 11.15, 0.66], [9.44, 10.98, 9.68], [9.94, 0.42, 6.49], [9.08, 4.86, 11.55], [2.95, 7.66, 1.95], [7.48, 9.04, 4.55], [3.03, 8.58, 6.29], [11.05, 1.94, 1.31], [9.56, 11.64, 1.54], [11.34, 5.83, 9.41], [6.28, 3.18, 2.42], [8.72, 1.53, 9.79], [10.17, 2.82, 11.1], [6.38, 7.01, 4.21], [3.58, 10.82, 6.81], [5.03, 5.01, 11.36], [1.14, 3.98, 2.75], [3.66, 4.16, 6.46], [6.97, 4.83, 0.95], [3.86, 5.53, 8.42], [11.47, 10.61, 7.44], [1.92, 1.58, 11.14], [0.25, 6.38, 0.68], [9.18, 7.57, 8.71], [8.31, 10.46, 6.26], [2.34, 7.33, 8.31]]}}, "density": {"method": "It's an input.", "g_per_cm3": 2.31}, "pressure": {"method": "The static pressure at that density, in r²SCAN+rVV10 by our DFT code.", "known_error": "It was within 1.5 GPa of VASP's in 19 films. It depends on the quench, and isn't a prediction of a deposited film's stress.", "gpa": -3.3}, "thermal_conductivity": {"method": "Calculated by the harmonic theory of Allen and Feldman, in r²SCAN+rVV10 without spin, by our plane-wave PAW DFT code. That relaxed the cell's atoms again at its volume, to 0.003 eV/Å, and found its force constants by perturbation theory, at 500 eV and the k-point (¼, ¼, ¼). They were interpolated to 4×4×4 wavevectors. The long-ranged forces of the Born charges are left out in this cell, where the filled and empty levels at that k-point, which may be a defect's, lie within 0.5 eV, and the levels there are smeared by 0.05 eV. A mode's diffusivity sums its couplings to the others by the heat flux, and we gave that sum's delta function a Gaussian's standard deviation of 1.3 meV, which is four spacings of the lower half of the modes. The modes have Bose–Einstein statistics, and the structure is frozen at every temperature. Anharmonicity, the long free paths of sound waves, any electrons' heat and a film's interfaces are left out.", "known_error": "It failed its check, and can read far too low. For 17 films of silicon nitride, silicon and carbon at room temperature, it gave a median 0.7 of the measured value, and 0.4 to 1.0 for eight in ten. It told them apart no better than one constant does. Hydrogenated silicon came out at a third of the measured value, and a bulk diamond-like carbon at under a tenth. Three carbon films read 0.8 to 1.5 at room temperature, and 0.4 to 0.9 at 100 K.", "cautions": ["Some of these results are doubtful; see the notes after them."], "at_300_k_w_per_m_k": 0.741, "along_x_y_and_z_at_300_k_w_per_m_k": [0.637, 0.755, 0.831], "by_temperature_w_per_m_k": {"100 K": 0.404, "150 K": 0.557, "200 K": 0.649, "250 K": 0.705, "300 K": 0.741, "400 K": 0.781, "500 K": 0.802, "600 K": 0.814}, "notes_on_the_results": {"cautions": ["In this cell, halving or doubling the Gaussian changes the value at 100 K by 13%."]}}, "run_times": ["r²SCAN+rVV10 relaxation, perturbation theory and Allen–Feldman sums in our DFT code (98 atoms): 522 s on 16 vCPUs (AMD EPYC)."]}